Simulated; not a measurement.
{"material": "amorphous Bi₅₆Si₃₉Zr₅ oxide", "family": "optical oxide films and glasses", "design": {"base": "Bi", "second": "Zr", "second_percent": 5, "third": "Si", "third_percent": 39, "fourth": null, "fourth_percent": 0}, "nominal_atomic_percent": {"Bi": 20.59, "O": 63.24, "Si": 14.34, "Zr": 1.84}, "method": "One cell of this glass, which learned potentials quenched from the melt and DFT then relaxed. One cell's values scatter about the glass's. Springs kept the hot anions from pairing. So fast a quench leaves more disorder than a real glass has, and the composition may really crystallise or unmix. VASP then calculated the cells in r²SCAN+rVV10 at one k-point, without spin. A cell counts as relaxed if no force is over 0.15 eV/Å. A learned potential proposes how the ions follow a strain or a field, and directions in which it slides are pinned. That can leave one cell's modulus a fifth too high. The moduli are Voigt's averages, an upper bound. Neighbours are counted within 1.32 times the cation's usual distance to its three nearest anions, and their means are over the cations. The mean bond length averages each kind of bond's median. The formation energy is from the elements' crystals and molecules, whose runs had their own cutoff and k-meshes, with no correction. The electrons' responses are plain r²SCAN's. ε∞ and the Born charges are from our DFT code, by perturbation theory on a 3×3×3 mesh, and the ions' part of κ from its r²SCAN+rVV10 forces at one k-point. For the charges and the ions' part, our DFT code first relaxed each cell's atoms and volume again, in r²SCAN+rVV10. ε∞, the other values and any relaxed structure shown are of the cells as VASP had relaxed them. The spectrum is VASP's, of independent electrons on a 2×2×2 mesh, with the empty bands raised by HSE06's shift. Tauc's line is fitted where α is 30,000 to 200,000 per cm, and no gap is given where it ends well below the cells' lowest transitions. The index is at 633 nm, from our DFT code's ε∞, with that spectrum's dispersion.", "check_against_measurements": {"summary": "Against measurements on dense films and bulk glasses of oxides and oxynitrides, this method's mean error, and its root-mean-square error in a change, were: density 1% low and 5% (45 cases); Young's modulus 18% low and 21% (29 cases); index 1% high and 3% (34 cases); dielectric constant κ 3% low and 37% (76 cases); Tauc gap 13% low and 23% (31 cases, and 1 with no value). Over amorphous materials of all sorts, they were 1% high and 2% for 50 bond lengths, and 1% high and 13% for 53 coordination numbers. No formation energy or thermal conductivity was compared. Those cases had ε∞, the Born charges and the forces from VASP, so the index and κ with our DFT code's haven't been compared with measurements.", "properties": {"density": {"bar": "met", "least_change_taken_as_resolved": "12%"}, "Young's modulus": {"bar": "missed, with an error in a change of 21% (23% among films), against a bar of 11% and 64% for predicting no change", "least_change_taken_as_resolved": "26%"}, "refractive index": {"bar": "missed, with an error in a change of 4.1% among films, against a bar of 3.5% and 19% for predicting no change", "least_change_taken_as_resolved": "7%"}, "dielectric constant κ": {"bar": "missed, with an error in a change of 37% (45% among films), against a bar of 15% and 90% for predicting no change", "least_change_taken_as_resolved": "57%"}, "Tauc gap": {"bar": "missed, with an error in a change of 23%, against a bar of 9% and 39% for predicting no change", "least_change_taken_as_resolved": "26%"}, "mean bond length": {"bar": "missed, with an error in a change of 2.7% among films, against a bar of 2% and 22% for predicting no change", "least_change_taken_as_resolved": "4%"}, "mean coordination number": {"bar": "missed, with an error in a change of 13% (15% among films), against a bar of 10% and 69% for predicting no change", "least_change_taken_as_resolved": "17%"}}}, "atoms_in_the_cell": {"Bi": 20, "O": 62, "Si": 14, "Zr": 2}, "density_g_per_cm3": 6.477, "youngs_modulus_gpa": 64.367, "mean_coordination": 5.056, "mean_bond_length_angstrom": 2.093, "formation_energy_ev_per_atom": -2.194, "static_dielectric_constant": 18.33, "refractive_index": 2.067, "tauc_gap_ev": 3.985, "bulk_modulus_gpa": 50.644, "shear_modulus_gpa": 24.984, "electronic_dielectric_constant": 4.074, "hse06_gap_between_levels_at_gamma_ev": 3.886, "failures": [], "structure_from_the_learned_potential": {"cubic_cell_side_angstrom": 11.485, "positions_angstrom": {"Bi": [[0.179, 5.804, 7.309], [0.508, 2.719, 4.551], [5.879, 9.809, 8.209], [11.101, 9.178, 8.032], [4.939, 5.668, 7.872], [10.684, 7.323, 11.014], [3.268, 5.297, 0.294], [7.086, 5.626, 1.012], [6.166, 2.668, 10.663], [4.404, 3.329, 2.872], [0.336, 2.236, 8.523], [7.294, 4.78, 5.209], [4.652, 2.442, 7.44], [8.796, 1.239, 2.331], [2.479, 1.365, 0.648], [7.918, 9.351, 5.053], [5.856, 10.915, 1.031], [8.348, 1.369, 7.415], [9.432, 0.125, 10.379], [10.714, 7.082, 4.205]], "O": [[8.831, 4.952, 8.401], [8.946, 8.722, 6.778], [10.31, 7.213, 8.774], [3.379, 1.188, 2.872], [1.296, 10.845, 1.289], [7.57, 0.906, 0.609], [6.568, 2.125, 8.22], [5.026, 1.396, 4.846], [3.166, 3.654, 4.674], [4.603, 8.477, 9.335], [2.911, 7.539, 11.168], [2.182, 10.367, 7.584], [2.834, 3.379, 1.463], [5.876, 5.542, 3.71], [1.128, 5.173, 5.383], [7.051, 0.455, 3.377], [1.032, 5.333, 0.241], [3.7, 5.757, 2.417], [8.072, 11.291, 8.803], [7.719, 4.436, 10.734], [0.699, 8.699, 9.934], [11.394, 9.742, 3.401], [10.395, 4.553, 10.547], [5.609, 4.218, 6.45], [2.676, 0.293, 5.341], [4.153, 9.53, 0.281], [8.852, 7.881, 3.913], [6.827, 9.67, 10.949], [6.967, 0.138, 6.104], [0.677, 7.754, 6.837], [2.348, 1.452, 8.39], [8.384, 7.362, 0.025], [0.176, 8.727, 1.037], [9.445, 9.309, 10.344], [9.921, 6.108, 6.073], [7.392, 2.512, 5.038], [2.707, 9.174, 5.202], [9.097, 2.507, 9.489], [4.54, 10.493, 3.959], [11.33, 2.289, 6.443], [9.409, 10.87, 4.843], [4.706, 1.075, 0.21], [2.347, 10.985, 10.166], [10.996, 0.35, 8.847], [8.319, 3.883, 2.108], [5.402, 6.944, 11.476], [5.486, 4.092, 0.729], [5.166, 9.042, 6.186], [7.468, 7.924, 9.101], [10.874, 3.528, 1.477], [3.624, 6.228, 5.046], [10.127, 3.579, 3.994], [0.406, 10.52, 5.773], [6.868, 6.454, 6.633], [10.024, 10.954, 1.482], [3.028, 4.851, 7.153], [11.31, 0.819, 3.772], [4.439, 11.452, 8.465], [10.118, 5.849, 2.55], [4.755, 3.846, 9.179], [4.726, 8.016, 3.693], [0.881, 2.706, 10.976]], "Si": [[9.007, 4.104, 9.756], [7.955, 8.584, 10.516], [4.31, 9.114, 4.839], [11.377, 10.147, 1.814], [0.116, 4.002, 0.085], [2.735, 4.949, 5.542], [2.83, 11.416, 8.687], [4.493, 6.411, 3.682], [4.471, 8.135, 10.924], [10.962, 10.912, 4.477], [3.846, 0.449, 4.216], [2.008, 10.413, 5.972], [9.84, 4.259, 2.551], [6.666, 1.099, 4.832]], "Zr": [[1.923, 9.379, 11.325], [8.531, 6.906, 7.651]]}}, "structure_relaxed_by_dft": {"cubic_cell_side_angstrom": 11.379, "positions_angstrom": {"Bi": [[0.18, 5.771, 7.219], [0.576, 2.753, 4.42], [5.906, 9.751, 8.159], [10.976, 9.132, 8.005], [4.899, 5.684, 7.812], [10.616, 7.164, 10.958], [3.28, 5.191, 0.22], [7.021, 5.584, 1.033], [6.121, 2.626, 10.522], [4.389, 3.316, 2.814], [0.316, 2.234, 8.424], [7.27, 4.729, 5.177], [4.555, 2.445, 7.359], [8.74, 1.24, 2.369], [2.443, 1.319, 0.659], [7.79, 9.308, 4.967], [5.816, 10.811, 1.075], [8.299, 1.349, 7.358], [9.329, 0.13, 10.35], [10.62, 7.017, 4.079]], "O": [[8.743, 4.859, 8.23], [8.8, 8.72, 6.735], [10.211, 7.115, 8.688], [3.312, 1.194, 2.865], [1.282, 10.699, 1.337], [7.527, 0.898, 0.61], [6.508, 2.17, 8.12], [4.978, 1.425, 4.833], [3.149, 3.6, 4.667], [4.563, 8.401, 9.248], [2.906, 7.418, 11.07], [2.174, 10.239, 7.57], [2.762, 3.357, 1.449], [5.875, 5.491, 3.628], [1.116, 5.147, 5.26], [6.949, 0.434, 3.348], [1.005, 5.3, 0.202], [3.669, 5.691, 2.376], [7.915, 11.191, 8.79], [7.61, 4.434, 10.584], [0.715, 8.582, 9.866], [11.247, 9.606, 3.439], [10.281, 4.512, 10.413], [5.543, 4.198, 6.388], [2.66, 0.301, 5.355], [4.123, 9.412, 0.331], [8.744, 7.816, 3.829], [6.757, 9.568, 10.868], [6.871, 0.091, 6.078], [0.651, 7.73, 6.715], [2.326, 1.447, 8.35], [8.321, 7.288, 0.081], [0.188, 8.558, 1.104], [9.374, 9.226, 10.243], [9.799, 6.088, 5.966], [7.393, 2.452, 5.022], [2.686, 9.078, 5.159], [8.988, 2.459, 9.417], [4.503, 10.421, 3.915], [11.301, 2.281, 6.312], [9.295, 10.866, 4.805], [4.653, 1.07, 0.244], [2.331, 10.885, 10.134], [10.841, 0.339, 8.708], [8.224, 3.738, 2.069], [5.39, 6.84, 11.366], [5.414, 4.042, 0.734], [5.173, 8.957, 6.111], [7.391, 7.819, 9.039], [10.777, 3.443, 1.431], [3.645, 6.18, 4.999], [10.049, 3.636, 3.952], [0.386, 10.453, 5.772], [6.769, 6.439, 6.554], [9.903, 10.791, 1.482], [2.955, 4.854, 7.108], [11.26, 0.804, 3.682], [4.43, 11.378, 8.427], [9.948, 5.808, 2.362], [4.677, 3.829, 9.13], [4.709, 7.963, 3.61], [0.886, 2.677, 10.804]], "Si": [[8.893, 4.067, 9.623], [7.9, 8.49, 10.443], [4.287, 9.031, 4.784], [11.257, 9.995, 1.844], [0.115, 3.953, 0.047], [2.719, 4.927, 5.488], [2.824, 11.308, 8.656], [4.487, 6.357, 3.614], [4.457, 8.043, 10.83], [10.857, 10.846, 4.463], [3.798, 0.471, 4.205], [1.989, 10.302, 5.959], [9.734, 4.211, 2.473], [6.601, 1.077, 4.812]], "Zr": [[1.924, 9.244, 11.272], [8.456, 6.864, 7.547]]}}, "run_times": ["r²SCAN response to a field in our DFT code, 8 runs (98 to 103 atoms): 30 to 41 s each on one H100.", "r²SCAN+rVV10 relaxation in our DFT code, 4 runs (98 to 103 atoms): 70 to 148 s each on 8 vCPUs (AMD EPYC, Intel Xeon).", "r²SCAN+rVV10 force constants in our DFT code, along moves proposed by the learned potential PET-MAD-S 1.6, 4 runs (98 to 103 atoms): 176 to 426 s each on 8 vCPUs (AMD EPYC, Intel Xeon)."]}